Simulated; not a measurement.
{"formula": "Hf2Ir5Ga", "space_group": "Pbam", "property": "relaxed structure and formation energy", "method": {"name": "r²SCAN", "program": "our DFT code", "known_error": "On alloys and other crystals with few anions or none in our tests, it missed measured formation enthalpies by 0.05 eV per atom and volumes by 1.5% on average. Its competing phases and elements may have used any of our builds. Put on one zero, their energies agreed within 0.13 meV per atom in nine of ten, but about one magnetic run in fifty ended in another state."}, "notes": ["A learned potential took the relaxation's first steps, and DFT finished it. No distortion of lower symmetry was looked for, except any that an order of spins or orbitals brings, so the crystal may be unstable against one.", "The values with spin–orbit coupling rest on a further run, with no atom moved. All the others leave it out. In our tests on six compounds, our DFT code and VASP differed by 0.01 eV per atom on average in the coupling's effect on the formation energy.", "The hull is built from a list of measured and predicted phases of these elements, in the same method. Most of those were relaxed by a learned potential and then loosely by DFT, which in a few left the potential's cell as it was.", "In our tests the cohesive energies of 22 transition metals missed by 0.4 eV per atom on average, and a compound carries its elements' errors in proportion.", "The states at the Fermi level are averaged over about 0.1 eV.", "A label such as Ir1 counts that element's sites, in the structure's order.", "The formation energy is relative to hcp Hf, fcc Ir and α-Ga.", "Our list of phases has no other structure of this formula, so none was compared."], "structure": {"cell": {"a": 5.537, "b": 11.006, "c": 4.043}, "sites": [["Hf", "4g", 0.2001, 0.1361, 0], ["Ir", "2b", 0, 0, 0.5], ["Ir", "4g", 0.2021, 0.3864, 0], ["Ir", "4h", 0.0474, 0.7524, 0.5], ["Ga", "2d", 0, 0.5, 0.5]], "relaxed_in": "r²SCAN", "before_relaxation": {"source": "a guess, made by putting other elements into another crystal's structure, and relaxing or resizing it with learned potentials", "space_group": "Pbam", "cell": {"a": 5.552, "b": 11.022, "c": 4.047}, "sites": [["Hf", "4g", 0.2035, 0.1351, 0], ["Ir", "2b", 0, 0, 0.5], ["Ir", "4g", 0.2072, 0.3846, 0], ["Ir", "4h", 0.0459, 0.7519, 0.5], ["Ga", "2d", 0, 0.5, 0.5]]}}, "values": {"formation_energy_eV_per_atom": -0.9, "energy_above_hull_meV_per_atom": 0, "cohesive_energy_eV_per_atom": 7.3, "band_gap_eV": 0.0, "states_at_fermi_level_per_eV_per_atom": 0.47, "unenhanced_sommerfeld_coefficient_mJ_per_K2_per_mol_of_atoms": 1.1, "density_g_per_cm3": 18.71, "volume_Å3_per_atom": 15.4, "magnetic_order": "none", "formation_energy_with_spin_orbit_eV_per_atom": -0.887, "band_gap_with_spin_orbit_eV": 0.0, "states_at_fermi_level_with_spin_orbit_per_eV_per_atom": 0.47, "dimensions_of_bonding": 3, "is_polar": false, "nearest_neighbours_Å": {"Ir–Ga": 2.63, "Hf–Ir": 2.73, "Ir–Ir": 2.74}, "neighbours": {"Hf": "10 Ir at 2.73 to 2.80 Å and 2 Ga at 3.01 Å [cuboctahedron]", "Ir1": "6 Ir (2 at 2.74 and 4 at 2.89 Å), 4 Hf at 2.75 Å and 2 Ga at 2.77 Å [cuboctahedron]", "Ir2": "2 Ga at 2.63 Å, 4 Hf at 2.75 to 2.80 Å and 6 Ir (2 at 2.86 and 4 at 2.89 Å) [cuboctahedron]", "Ir3": "4 Hf (2 at 2.73 and 2 at 2.77 Å), 7 Ir at 2.74 to 2.89 Å and 1 Ga at 2.79 Å [cuboctahedron]", "Ga": "8 Ir (4 at 2.63, 2 at 2.77 and 2 at 2.79 Å) and 4 Hf at 3.01 Å [cuboctahedron]"}, "shortest_distances_of_other_pairs_Å": {"Hf–Hf": 3.73}, "lowest_mixture_of_other_formulas": [{"formula": "HfIr3", "space_group": "Pm-3m", "share_of_atoms": 0.5, "formation_energy_eV_per_atom": -0.848, "structure_is_from": "the Materials Project"}, {"formula": "Ir2HfGa", "space_group": "I4/mmm", "share_of_atoms": 0.5, "formation_energy_eV_per_atom": -0.88, "structure_is_from": "OQMD"}], "energy_above_that_mixture_meV_per_atom": -36}, "notes_on_the_results": {"notes": ["The relaxed crystal is itself among the listed phases, one built by analogy with a form of Hf₂Rh₅Ga.", "No lower state came from starting with parallel spins."]}, "run_times": {"relaxation_and_ground_state": ["The learned potential PET-MAD, first guess at the structure, which DFT may not use (16 atoms): 16 s on 4 vCPUs (AMD EPYC).", "Our DFT code, r²SCAN single point, 2 runs (16 atoms): 33 s (140 k-points, light settings) and 38 s (32 k-points, spin-polarised) on 4 vCPUs (Intel Xeon).", "Our DFT code, r²SCAN single point, 3 runs (16 atoms): from 9 s (140 k-points, spin-polarised, light settings) to 29 s (378 k-points) on 16 vCPUs, summing to 53 s.", "Our DFT code, r²SCAN relaxation (16 atoms, 180 k-points, 6 steps): 11 s on 16 vCPUs (AMD EPYC).", "Our DFT code, r²SCAN single point with band energies (16 atoms, 180 k-points, bands at 179 k-points): 15 s on 16 vCPUs (AMD EPYC).", "Our DFT code, r²SCAN single point with density of states (16 atoms, 108 k-points, 864-point k-mesh for the density of states): 14 s on 16 vCPUs (AMD EPYC).", "Our DFT code, r²SCAN+SOC single point with density of states (16 atoms, 108 k-points, 864-point k-mesh for the density of states): 53 s on 16 vCPUs (AMD EPYC).", "Together these used 45 vCPU-minutes."]}}